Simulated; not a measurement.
{"formula": "Eu3BiO7", "space_group": "P-1", "property": "Bader charges", "method": {"name": "r²SCAN, with Bader's analysis of the density", "program": "our DFT code", "known_error": "In our tests on over 100 crystals, our DFT code's and VASP's mean charges of an element differed by 0.01 e in the median, and by about 0.3 e at most, in perchlorates, where our DFT code's match a calculation with all the electrons."}, "notes": ["Sites are numbered by element in the order of the structure's list, and are given only where an element's atoms differ by 0.05 e or more.", "A Bader charge is not an oxidation state: in a salt it's usually smaller, and in an alloy it also counts how the atoms share the space.", "Our own script averages the atoms' charges, and gives any maximum of the density on a bond between two like atoms of a non-metal or metalloid to those atoms.", "The values leave out spin–orbit coupling.", "The remaining notes are on the crystal's structure and ground state.", "r²SCAN puts Eu's filled 4f levels too high, which narrows the gap of a compound of divalent Eu or closes it, and its volume can be 5% too small. It also binds trivalent Eu too weakly, by about 0.6 eV for each Eu atom beyond its usual error, in our test against measurement.", "Beside the open 4f shell of trivalent Ce, Eu or Yb, the gap in r²SCAN usually opens at the 4f levels, and was 4 to 8 times too narrow in our tests on five oxides.", "r²SCAN can choose the wrong magnetic order, or give one to a crystal that really has none."], "caution": "The crystal's structure or ground state is in some doubt; see the notes after the results.", "values": {"mean_charges_e": {"Eu": 2.09, "Bi": 2.59, "O": -1.27}, "charges_of_unlike_sites_e": {"O1": -1.24, "O2": -1.26, "O3": -1.23, "O4": -1.25, "O5": -1.28, "O6": -1.32, "O7": -1.27}, "mean_basin_volumes_Å3": {"Eu": 15.3, "Bi": 13.0, "O": 14.4}}, "structure": {"cell": {"a": 6.562, "b": 6.619, "c": 7.792, "alpha": 89.89, "beta": 72.74, "gamma": 81.5}, "sites": [["Eu", "2i", 0.0052, 0.5347, 0.2472], ["Eu", "2i", 0.4673, 0.2667, 0.3818], ["Eu", "2i", 0.4863, 0.254, 0.8795], ["Bi", "1a", 0, 0, 0], ["Bi", "1b", 0, 0, 0.5], ["O", "2i", 0.0729, 0.2911, 0.0126], ["O", "2i", 0.0742, 0.2945, 0.4527], ["O", "2i", 0.0871, 0.8886, 0.227], ["O", "2i", 0.3325, 0.9226, 0.4511], ["O", "2i", 0.346, 0.9291, 0.8841], ["O", "2i", 0.3513, 0.4431, 0.6655], ["O", "2i", 0.3632, 0.4569, 0.1567]], "relaxed_in": "r²SCAN", "starting_structure": "a guess, made by putting other elements into another crystal's structure, and relaxing or resizing it with learned potentials"}, "ground_state": {"method": "r²SCAN", "program": "our DFT code", "energy_above_hull_meV_per_atom": 0, "magnetic_order": "ferromagnetic"}, "notes_on_the_results": {"notes": ["The remaining notes are on the crystal's structure and ground state.", "Its Eu has a moment of about 6 μB, which marks it as trivalent, or nearly so. The real trivalent ion has no moment in its ground state, since its orbital moment, which is left out here, cancels its spin. r²SCAN also puts its one empty majority-spin 4f level at or just above the Fermi level, which closes any real gap or makes it far too narrow."]}, "run_times": {"this_property": ["Our DFT code, r²SCAN single point with Bader charges (22 atoms, 144 k-points, spin-polarised): 4.7 min on 16 vCPUs (Intel Xeon)."]}}